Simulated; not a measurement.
{"formula": "RbCuCdF6", "space_group": "Imma", "property": "relaxed structure and formation energy", "method": {"name": "r²SCAN", "program": "dft", "known_error": "On oxides and halides in our tests, it missed measured formation enthalpies by 0.07 eV per atom and volumes by 1% on average. Its competing phases and elements may have used any of our builds. Put on one zero, their energies agreed within 0.13 meV per atom in nine of ten, but about one magnetic run in fifty ended in another state."}, "notes": ["A learned potential took the relaxation's first steps, and DFT finished it. No distortion of lower symmetry was looked for, except any that an order of spins or orbitals brings, so the crystal may be unstable against one.", "The hull is built from a list of measured and predicted phases of these elements, in the same method. Most of those were relaxed by a learned potential and then loosely by DFT, which in a few left the potential's cell as it was.", "In our tests the cohesive energies of 22 transition metals missed by 0.4 eV per atom on average, and a compound carries its elements' errors in proportion.", "A label such as F1 counts that element's sites, in the structure's order.", "The formation energy is relative to bcc Rb, fcc Cu, hcp Cd and F₂ molecules.", "Our list of phases has no other structure of this formula, so none was compared.", "r²SCAN can choose the wrong magnetic order, or give one to a crystal that really has none."], "caution": "Some of these results are doubtful; see the notes after them.", "structure": {"cell": {"a": 7.471, "b": 7.302, "c": 9.976}, "sites": [["Rb", "4e", 0, 0.25, 0.6514], ["Cu", "4a", 0, 0, 0], ["Cd", "4c", 0.25, 0.25, 0.25], ["F", "4e", 0, 0.25, 0.0389], ["F", "4e", 0, 0.25, 0.3581], ["F", "16j", 0.177, 0.0181, 0.8674]], "relaxed_in": "r²SCAN", "before_relaxation": {"source": "a calculated one from the Alexandria database", "space_group": "Imma", "cell": {"a": 7.563, "b": 7.563, "c": 10.157}, "sites": [["Rb", "4e", 0, 0.25, 0.6488], ["Cu", "4a", 0, 0, 0], ["Cd", "4c", 0.25, 0.25, 0.25], ["F", "4e", 0, 0.25, 0.0248], ["F", "4e", 0, 0.25, 0.3594], ["F", "16j", 0.178, 0.0102, 0.8668]]}}, "values": {"formation_energy_eV_per_atom": -2.295, "energy_above_hull_meV_per_atom": 6, "cohesive_energy_eV_per_atom": 3.52, "band_gap_eV": 1.49, "gap_is_direct": true, "least_direct_gap_eV": 1.49, "density_g_per_cm3": 4.58, "volume_Å3_per_atom": 15.12, "magnetic_order": "antiferromagnetic", "kind_of_order_is_decided_in_this_method": true, "net_moment_μB_per_formula_unit": 0.0, "dimensions_of_bonding": 3, "is_polar": false, "nearest_neighbours_Å": {"Cu–F": 1.87, "Cd–F": 2.16, "Rb–F": 2.93}, "neighbours": {"Rb": "9 F (1 at 2.93, 4 at 2.95 and 4 at 3.04 Å) [2 more F at 3.65 Å]", "Cu": "6 F (2 at 1.87 and 4 at 1.88 Å) [CuF₆ octahedron, angles 86 to 94°]", "Cd": "8 F (2 at 2.16, 4 at 2.35 and 2 at 2.82 Å) [distorted CdF₈ hexagonal bipyramid]", "F1": "2 Cu at 1.87 Å (156° apart) and 2 Cd at 2.82 Å", "F2": "2 Cd at 2.16 Å (120° apart) and 1 Rb at 2.93 Å", "F3": "1 Cu at 1.88 Å, 1 Cd at 2.35 Å (Cu–F–Cd 117°) and 2 Rb at 2.95 and 3.04 Å"}, "shortest_distances_of_other_pairs_Å": {"Cu–Cd": 3.61, "Cu–Cu": 3.65, "Cd–Cd": 3.74, "Rb–Cu": 3.93}, "lowest_mixture_of_other_formulas": [{"formula": "RbCuF4", "space_group": "P-62m", "share_of_atoms": 0.667, "formation_energy_eV_per_atom": -2.205, "structure_is_from": "our own calculations"}, {"formula": "CdF2", "space_group": "Fm-3m", "share_of_atoms": 0.333, "formation_energy_eV_per_atom": -2.495, "structure_is_from": "the Materials Project"}], "energy_above_that_mixture_meV_per_atom": 6}, "notes_on_the_results": {"notes": ["Through its 6 F, Cu shares edges with 4 Cd, and corners with 2 Cu (Cu–F–Cu 156°). Through its 8 F, Cd shares edges with 4 Cu and 2 Cd. That count leaves out Rb.", "The band gap is direct, at the zone-boundary point k = (0, 0.5, 0.5). Here k is in the reciprocal axes of the conventional cell.", "Without a U, the gap in r²SCAN of a compound with moments on an open d shell can be several times too narrow."]}, "run_times": {"relaxation_and_ground_state": ["The learned potential PET-MAD, first guess at the structure, which DFT may not use (18 atoms): 18 s on 4 vCPUs (AMD EPYC).", "r²SCAN single point, 8 runs (18 atoms): from 10 s (48 k-points, light settings) to 29 s (4×4×4 k-mesh, spin-polarised, light settings) on 4 vCPUs (Intel Xeon), summing to 2.8 min.", "r²SCAN single point, 15 runs (spin-polarised): from 7 s (36 atoms, 24 k-points, light settings) to 33 s (36 atoms, 32 k-points, light settings) on 16 vCPUs, summing to 4.4 min.", "r²SCAN relaxation, 2 runs (18 atoms, spin-polarised): 16 s (144 k-points, 7 steps) and 18 s (45 k-points, 6 steps) on 16 vCPUs.", "r²SCAN single point with band energies, 2 runs (18 atoms, 5×5×5 k-mesh, spin-polarised): 30 s (bands at 47 k-points) and 40 s (bands at 81 k-points) on 16 vCPUs (Intel Xeon).", "Together these used 1.8 vCPU-hours."]}}